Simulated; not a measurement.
{"formula": "SrS", "space_group": "Pm-3m", "property": "elastic stiffness", "method": {"name": "r²SCAN, from the stresses under strains of about 1% with the atoms relaxed, at 0 K", "program": "dft", "known_error": "In our tests of r²SCAN on semiconductors and insulators without moments, the bulk modulus was typically 6% from the measured one (167 crystals), and the shear modulus 4%, mostly too high (57)."}, "notes": ["The constants are the independent ones, in Voigt's notation.", "The first three moduli are a polycrystal's, as Hill's means of Reuss's and Voigt's bounds, and they give the sound speeds and the Debye temperature. The hydrostatic bulk modulus is a single crystal's, in the limit of zero pressure. The minimum conductivity is Cahill's estimate of what vibrations alone would carry in the same solid fully disordered, at high temperature, and isn't the crystal's.", "An elastically stable crystal can still have unstable vibrations.", "The remaining notes are on the crystal's structure and ground state.", "A real form can lie above another if it is made at high pressure or temperature. DFT can also misrank two forms, as r²SCAN puts rutile above anatase, and hcp Co above bcc.", "The gap in r²SCAN is typically 20 to 30% too narrow, by our tests."], "caution": "Some of these results are doubtful; see the notes after them.", "structure": {"cell": {"a": 3.652}, "sites": [["Sr", "1a", 0, 0, 0], ["S", "1b", 0.5, 0.5, 0.5]], "relaxed_in": "r²SCAN", "starting_structure": "a calculated one from the Materials Project"}, "values": {"bulk_modulus_GPa": 56.4, "shear_modulus_GPa": 24.1, "young_modulus_GPa": 63.2, "poisson_ratio": 0.31, "elastically_stable": true, "elastic_constants_GPa": {"C11": 161, "C12": 4.1, "C44": 7.7}, "density_g_per_cm3": 4.08, "hydrostatic_bulk_modulus_GPa": 56.4, "bulk_modulus_bounds_GPa": [56.4, 56.4], "shear_modulus_bounds_GPa": [12.1, 36.0], "universal_anisotropy_index": 9.9, "bulk_over_shear_modulus": 2.35, "young_moduli_along_x_y_z_GPa": [161, 161, 161], "linear_compressibilities_along_x_y_z_per_TPa": [5.91, 5.91, 5.91], "longitudinal_sound_speed_km_per_s": 4.66, "transverse_sound_speed_km_per_s": 2.43, "mean_sound_speed_km_per_s": 2.72, "debye_temperature_K": 279, "minimum_lattice_thermal_conductivity_W_per_m_K": 0.63}, "measured": ["Measured on SrS (Fm-3m): bulk modulus 58 GPa (powder).", "Measured on SrS (Fm-3m): bulk modulus 58 GPa.", "Measured on SrS (Fm-3m): density 3.643 g/cm³.", "Measured on SrS (NaCl type, Fm-3m): density 3.7 g/cm³."], "ground_state": {"method": "r²SCAN", "program": "dft", "energy_above_hull_meV_per_atom": 302, "magnetic_order": "none"}, "notes_on_the_results": {"notes": ["The crystal is so anisotropic that its polycrystal's shear modulus, and what follows from that, is only a rough guide.", "The remaining notes are on the crystal's structure and ground state.", "The crystal lies 302 meV per atom above another structure of this formula, a measured one (COD 7101265) in space group Fm-3m."]}, "run_times": {"this_property": ["r²SCAN relaxation in a fixed cell for the elastic constants, 2 runs (2 atoms, 500 k-points, 1 step): 6 s each on 4 vCPUs (AMD EPYC)."]}}